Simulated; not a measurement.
{"formula": "BaSnO3", "space_group": "Pm-3m", "property": "relaxed structure and ground state", "method": {"name": "HSEsol", "program": "dft", "in_general": "The crystal is relaxed with density functional theory in a plane-wave PAW code, using HSEsol, a hybrid of PBEsol with a quarter of exact exchange at short range, with spin. DFT starts from a learned potential's guess (PET-MAD or PET-OMat) where that lies near the starting structure, and from the starting structure too where the guess goes far. A few collinear magnetic orders are tried wherever a moment survives, and the relaxation keeps the starting symmetry unless such an order lowers it. All this is at 0 K, for perfectly ordered crystals, without zero-point energy, spin–orbit coupling, a Hubbard U or long-range dispersion forces. Here r²SCAN relaxes each crystal first and searches its magnetic orders. HSEsol then relaxes it again on a coarser k-mesh, and its energy is corrected to the usual mesh by the change that r²SCAN shows between the two. In HSE06, where we tested it, that leaves an error of about 2 meV per atom in an insulator, and up to 20 in a metal. Where both functionals give a crystal no moments and a gap of over 0.15 eV, and r²SCAN shows that the coarser mesh displaces its structure, that is corrected in the same way.", "caveats": ["HSEsol keeps HSE06's screening length, which HSE06's authors chose partly by its agreement with 13 solids' measured band gaps, and this crystal may have been among them."]}, "values": {"volume_Å3_per_atom": 13.66, "density_g_per_cm3": 7.39, "formation_energy_eV_per_atom": -2.372, "band_gap_eV": 2.85, "least_direct_gap_eV": 3.29, "magnetic_order": "none"}, "structure": {"cell": {"a": 4.087}, "sites": [["Ba", "1a", 0, 0, 0], ["Sn", "1b", 0.5, 0.5, 0.5], ["O", "3c", 0, 0.5, 0.5]], "relaxed_in": "HSEsol", "starting_structure": "a measured one from the Crystallography Open Database", "before_relaxation": {"space_group": "Pm-3m", "cell": {"a": 4.108}, "sites": [["Ba", "1a", 0, 0, 0], ["Sn", "1b", 0.5, 0.5, 0.5], ["O", "3c", 0, 0.5, 0.5]]}}, "measured": ["Measured at an unlisted temperature: a = 4.108 Å (Megaw, Proceedings of the Physical Society, London 58, 133, 1946; COD 1538370). Cells that old were often given in kX units, and so may be 0.2% too short. The relaxed volume is 1.5% smaller."], "notes_on_the_results": {"notes": ["Relaxed BaSnO₃: space group Pm-3m, 5 atoms in the primitive cell, 13.66 Å³ per atom, 7.39 g/cm³", "Neighbours: Ba has 12 O at 2.89 Å [BaO₁₂ cuboctahedron]. Sn has 6 O at 2.04 Å [SnO₆ octahedron]. O has 2 Sn at 2.04 Å (180° apart) and 4 Ba at 2.89 Å. The shortest Ba–Sn distance is 3.54 Å.", "Formation energy: −2.372 eV per atom, from bcc Ba (space group Im-3m), grey Sn (space group Fd-3m) and O₂ molecules.", "Magnetism: no moments.", "r²SCAN had relaxed the crystal to 14.10 Å³ per atom.", "Band gap (HSEsol): 2.85 eV, indirect, from R to Γ. The least direct gap is 3.29 eV, at Γ. On this structure r²SCAN's gap is 1.99 eV, and its least direct gap is 2.46 eV."]}, "run_times": {"this_calculation": ["r²SCAN single point, 4 runs (5 atoms): from 3 s (9×9×9 k-mesh) to 17 s (128 k-points, spin-polarised) on 4 vCPUs (Intel Xeon), summing to 30 s.", "r²SCAN relaxation (5 atoms, 128 k-points, 3 steps): 4 s on 4 vCPUs (Intel Xeon).", "HSEsol relaxation (5 atoms, 5×5×5 k-mesh, 5 steps): 97 s on 16 vCPUs (Intel Xeon).", "r²SCAN single point with band energies, 2 runs (5 atoms, 128 k-points): 2 s (bands at 4 k-points) and 11 s (bands at 49 k-points) on 4 vCPUs (Intel Xeon).", "HSEsol single point (5 atoms, 128 k-points): 5 s on 16 vCPUs (Intel Xeon).", "Together these used 30 vCPU-minutes."]}}